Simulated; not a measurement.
{"formula": "Li10B14O25Cl2", "space_group": "F23", "property": "Seebeck coefficient against doping and temperature", "of": {"carriers": "holes"}, "method": {"name": "Boltzmann equation at a constant relaxation time, on r²SCAN's bands with spin–orbit coupling", "program": "The DFT code and BoltzTraP2 26.3.1", "known_error": "In our only tests with gaps over 1 eV in r²SCAN, on three oxides and TiCoSb, whose gaps reach 2.2 eV, it fell short of all 14 measured coefficients, typically by a third."}, "notes": ["BoltzTraP2 interpolated the bands from 18 k-points that symmetry leaves distinct, and misses further points near the edges by about 3 meV.", "Each mass is that of one parabolic band with as many holes and the same conductivity or Seebeck coefficient.", "While one sign of carrier conducts, the coefficient depends on how the relaxation time changes with energy, and not on its length. The second set of values has scattering in proportion to the density of states, which in doped crystals missed measurements by more, nearly always falling short, and sometimes had the wrong sign.", "Doping only moves the Fermi level in the static crystal's bands, which is crude at 10²¹ per cm³. Phonon drag and polarons are left out, and whether the crystal can be so doped or so heated isn't calculated.", "The remaining notes are on the crystal's structure and ground state.", "The gap in r²SCAN is typically 20 to 30% too narrow, by our tests."], "caution": "Some of these results are doubtful; see the notes after them.", "structure": {"cell": {"a": 12.093}, "sites": [["Li", "16e", 0.1153, 0.1153, 0.1153], ["Li", "24f", 0.2929, 0, 0], ["B", "16e", 0.3309, 0.3309, 0.3309], ["B", "16e", 0.8507, 0.8507, 0.8507], ["B", "24g", 0.5007, 0.25, 0.25], ["O", "4c", 0.25, 0.25, 0.25], ["O", "48h", 0.0677, 0.1507, 0.7719], ["O", "48h", 0.0702, 0.2316, 0.3477], ["Cl", "4a", 0, 0, 0], ["Cl", "4b", 0.5, 0.5, 0.5]], "relaxed_in": "r²SCAN", "starting_structure": "a calculated one from the Materials Project"}, "values": {"net_doping_per_cm3": [1e+18, 1e+19, 1e+20, 1e+21], "seebeck_coefficient_microvolt_per_K": {"300 K": [824, 626, 427, 228], "600 K": [868, 670, 471, 272], "900 K": [897, 698, 500, 301]}, "seebeck_coefficient_with_scattering_by_density_of_states_microvolt_per_K": {"300 K": [782, 583, 386, 193], "600 K": [856, 658, 459, 262], "900 K": [904, 706, 507, 310]}, "conductivity_over_relaxation_time_1e18_per_ohm_m_s": {"300 K": [0.003, 0.03, 0.3, 2.9], "600 K": [0.0018, 0.018, 0.18, 1.7], "900 K": [0.0013, 0.013, 0.13, 1.3]}, "fermi_level_below_the_valence_band_top_eV": {"300 K": [-0.19, -0.13, -0.07, -0.01], "600 K": [-0.44, -0.32, -0.2, -0.08], "900 K": [-0.7, -0.52, -0.35, -0.16]}, "conductivity_mass_in_electron_masses": {"300 K": [9.3, 9.3, 9.4, 9.8], "600 K": [15, 15, 16, 16], "900 K": [22, 22, 22, 23]}, "seebeck_mass_in_electron_masses": {"300 K": [13, 13, 13, 12], "600 K": [9.1, 9.1, 9.1, 8.7], "900 K": [7.6, 7.6, 7.6, 7.4]}, "highest_power_factor_over_relaxation_time_1e10_W_per_m_K2_s": {"300 K": 15, "600 K": 13, "900 K": 11}, "doping_at_that_power_factor_per_cm3": {"300 K": 1e+21, "600 K": 1e+21, "900 K": 1e+21}, "seebeck_coefficient_at_that_power_factor_microvolt_per_K": {"300 K": 228, "600 K": 272, "900 K": 301}, "gap_of_these_bands_eV": 7.06}, "ground_state": {"method": "r²SCAN", "program": "dft", "energy_above_hull_meV_per_atom": 0, "magnetic_order": "none"}, "notes_on_the_results": {"notes": ["The holes are so heavy that they may hop rather than move in bands, which the calculation assumes.", "The bands have a gap of 7.06 eV, against a gap of 7.06 eV without spin–orbit coupling.", "Within 0.3 eV of their top, the valence bands have maxima at Γ (one valley, shared by 5 bands), at Γ (one valley, shared by 2 bands, 0.10 eV lower), at Γ (one valley, 0.12 eV lower), at a point near k = (0.27, 0, 0) (one valley, 0.23 eV lower) and further off at other points. Here k is in the reciprocal axes of the conventional cell. Valleys with a barrier of under 15 meV between them count as one.", "The highest power factor is sought among the dopings of 10¹⁷ to 10²¹ per cm³ that give the coefficient the carriers' own sign, and leave the Fermi level within 0.5 eV of the gap. At 300, 600 and 900 K it is still rising at one of those limits."]}, "run_times": {"this_property": ["r²SCAN+SOC single point with band energies, 2 runs (51 atoms, 3×3×3 k-mesh): 35 s (bands at 11 k-points) and 67 s (bands at 31 k-points) on 16 vCPUs (Intel Xeon).", "BoltzTraP2, band interpolation and Boltzmann transport (51 atoms, 54 bands, 18 irreducible k-points): 12 s on 4 vCPUs (Intel Xeon).", "BoltzTraP2, band interpolation and search for valleys (51 atoms, 54 bands, 18 irreducible k-points): 3 s on 4 vCPUs (Intel Xeon).", "Together these used 28 vCPU-minutes."]}}